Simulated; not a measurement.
{"formula": "MgNiPdF6", "space_group": "P4_2nm", "property": "altermagnetism and spin splitting", "method": {"name": "r²SCAN+U (U = 2.4 eV on Ni)", "program": "dft", "known_error": "Its classing of a given order agreed with a second analysis for all 137 antiferromagnets in our tests, and r²SCAN overstated the largest splitting by 40% in the one metal that we set against photoemission (Yang et al., arXiv:2405.12575)."}, "notes": ["These values belong to the calculated collinear order, which may well not be the real one, and another order would have others.", "In the calculated order, spins are parallel out to 3.15 Å, and opposed in all of the Ni–Pd pairs at 3.73 Å and in none of the Ni–Ni pairs at 4.78 Å. The real crystal's pattern can be another.", "The remaining notes are on the crystal's structure and ground state.", "r²SCAN+U can choose the wrong magnetic order, or give one to a crystal that really has none."], "caution": "The crystal's structure or ground state is in some doubt; see the notes after the results.", "structure": {"cell": {"a": 4.777, "c": 9.474}, "sites": [["Mg", "2a", 0, 0, 0], ["Ni", "2a", 0, 0, 0.3347], ["Pd", "2a", 0, 0, 0.6672], ["F", "4c", 0.1824, 0.1824, 0.1665], ["F", "4c", 0.2031, 0.2031, 0.8461], ["F", "4c", 0.2052, 0.2052, 0.4895]], "relaxed_in": "r²SCAN+U (U = 2.4 eV on Ni)", "starting_structure": "a calculated one from the Alexandria database"}, "values": {"is_altermagnet": true, "largest_spin_moment_within_a_sphere_μB": 1.75, "wave_type": "d", "mean_splitting_in_the_top_1_eV_of_filled_states_eV": 0.044, "mean_splitting_in_the_bottom_1_eV_of_empty_states_eV": 0.069, "largest_splitting_in_those_filled_states_eV": 0.28, "is_clearly_below_other_sorts_of_order": false, "best_other_order_less_best_altermagnet_meV_per_magnetic_atom": 0.2}, "ground_state": {"method": "r²SCAN+U", "program": "dft", "energy_above_hull_meV_per_atom": 20, "magnetic_order": "antiferromagnetic"}, "notes_on_the_results": {"notes": ["It is an altermagnet, of d-wave type. No translation or inversion takes one spin's atoms to the other's, but a fourfold screw rotation does. So the two spins' bands are split, with a sign that changes across two surfaces through Γ. Of the orders that were searched, the best that isn't an altermagnet lies within 0.5 meV per Ni or Pd atom of it, which is too close to rank. An order that alternates from cell to cell is no altermagnet. For each of the 5 distinct ways to double the cell, the one that is most like this order was also run, with no atom moved from this order's own relaxed structure. The lowest of those, which alternates across the (001) planes, lies within 0.5 meV per Ni or Pd atom of it, which is too close to rank. The energy that is given for the best other order counts the lowest of the doubled cells too.", "The splittings leave out spin–orbit coupling, and are between each band and the same band of the other spin at its k-point. A mean splitting is over a mesh of 1,009 k-points that is skewed to keep off the planes where symmetry allows no splitting. The largest splitting found in the top 1 eV of the filled states is 0.28 eV, between −0.33 and −0.05 eV from the valence top, at a point near k = (0.25, 0.25, 0.5). Bands are paired in order of energy, which understates a splitting where they cross. Here k is in the reciprocal axes of the conventional cell.", "The remaining notes are on the crystal's structure and ground state.", "The crystal has moments on Pd, which has no U, and in our tests on such compounds the gap in r²SCAN+U was typically a third of HSE06's."]}, "run_times": {"this_property": ["r²SCAN+U single point with band energies, 2 runs (18 atoms, 192 k-points, bands at 252 k-points, spin-polarised): 52 to 60 s each on 16 vCPUs (AMD EPYC).", "r²SCAN+U single point, 6 runs (spin-polarised): from 15 s (18 atoms, 128 k-points) to 36 s (36 atoms, 64 k-points) on 16 vCPUs, summing to 2.5 min.", "Together these used 70 vCPU-minutes."]}}